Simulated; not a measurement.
{"formula": "ZrAuZn", "space_group": "P-6m2", "property": "Mössbauer parameters", "of": {"nucleus": "197Au"}, "method": {"name": "r²SCAN", "program": "dft", "known_error": "Those of linear gold(I) were 11 to 38% too small, and those of square-planar gold(III) up to 1.9 mm/s off, most of all where the measured one is near zero."}, "notes": ["Spin–orbit coupling is left out, which can move the gradients at and beside Au. In our tests it moved some heavy elements' by next to nothing, and Bi's in Bi₂Se₃ by over half.", "The line was fitted to shifts from −1.47 to +2.45 mm/s, so one outside that range may be further off."], "structure": {"cell": {"a": 4.522, "c": 2.994}, "sites": [["Zr", "1a", 0, 0, 0], ["Au", "1d", "1/3", "2/3", 0.5], ["Zn", "1f", "2/3", "1/3", 0.5]], "relaxed_in": "r²SCAN", "starting_structure": "a calculated one, made by putting other elements into a structure from the Materials Project or the Crystallography Open Database and relaxing it with the learned potential PET-OMat"}, "values": {"sites": {"Au": {"isomer_shift_mm_per_s": null, "quadrupole_splitting_mm_per_s": 2.78, "Vzz_1e21_V_per_m2": 26.3, "asymmetry": 0, "Vzz_axis": "along c"}}}, "ground_state": {"method": "r²SCAN", "program": "dft", "energy_above_hull_meV_per_atom": 34, "magnetic_order": "none"}, "notes_on_the_results": {"notes": ["The parameters are for atoms at rest. Velocities are for the γ ray of 77.3 keV. The splitting has the sign of eQVzz, for the ground level's tabulated quadrupole moment Q of +547 mb (Stone, IAEA, INDC(NDS)-0833, 2021).", "At Au the isomer shift comes out as +4.16 mm/s.", "By Löwdin's projections in the DFT code, Au's d orbitals hold 9.59 electrons, and dxy + dx²−y² − (dxz + dyz)/2 − dz² is −0.05, with z along the axis of Vzz. These counts move charge from anions to cations, so they compare only between sites with like neighbours, and to about 0.03 electron. A positive imbalance makes Vzz more positive, but uneven p orbitals, which aren't counted, often outweigh it.", "The isomer shift is against a source in Pt, from the density at the nucleus by a straight line that is fitted to the measured shifts of 12 sites. It misses those by nearly a fifth of their range, so the shift isn't given as a value.", "The remaining notes are on the crystal's structure and ground state.", "The crystal lies 34 meV per atom above another structure of this formula, one from Alexandria in space group P6_3/mmc."]}, "run_times": {"this_property": ["r²SCAN single point with electric field gradients (3 atoms, 23,125 k-points): 72 s on 4 vCPUs (Intel Xeon).", "r²SCAN single point with electric field gradients on a coarser k-mesh as a check (3 atoms, 8,748 k-points): 14 s on 4 vCPUs (Intel Xeon).", "r²SCAN single point (3 atoms, 4,950 k-points): 21 s on 4 vCPUs (AMD EPYC).", "Together these used 7.1 vCPU-minutes."]}}